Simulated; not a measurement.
{"formula": "Ta5P4", "space_group": "I4/m", "property": "Bader charges", "method": {"name": "r²SCAN, with Bader's analysis of the density", "program": "our DFT code", "known_error": "In our tests on over 100 crystals, our DFT code's and VASP's mean charges of an element differed by 0.01 e in the median, and by about 0.3 e at most, in perchlorates, where our DFT code's match a calculation with all the electrons."}, "notes": ["Sites are numbered by element in the order of the structure's list, and are given only where an element's atoms differ by 0.05 e or more.", "A Bader charge is not an oxidation state: in a salt it's usually smaller, and in an alloy it also counts how the atoms share the space.", "Our own script averages the atoms' charges, and gives any maximum of the density on a bond between two like atoms of a non-metal or metalloid to those atoms.", "Electrons between the atoms, as in an electride, count as an atom's unless the density has a maximum there.", "The values leave out spin–orbit coupling."], "structure": {"cell": {"a": 9.647, "c": 3.38}, "sites": [["Ta", "2a", 0, 0, 0], ["Ta", "8h", 0.3015, 0.3703, 0], ["P", "8h", 0.0569, 0.2733, 0]], "relaxed_in": "r²SCAN", "starting_structure": "a calculated one from the Alexandria database"}, "values": {"mean_charges_e": {"Ta": 1.04, "P": -1.31}, "charges_of_unlike_sites_e": {"Ta1": 0.63, "Ta2": 1.15}, "mean_basin_volumes_Å3": {"Ta": 14.3, "P": 21.5}}, "ground_state": {"method": "r²SCAN", "program": "our DFT code", "energy_above_hull_meV_per_atom": 160, "magnetic_order": "none"}, "run_times": {"this_property": ["Our DFT code, r²SCAN single point with Bader charges (9 atoms, 625 k-points): 46 s on 4 vCPUs (Intel Xeon)."]}}